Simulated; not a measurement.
{"formula": "Nb6C5", "space_group": "C2/m", "property": "relaxed structure and formation energy", "method": {"name": "r²SCAN", "program": "dft", "known_error": "On alloys and other crystals with few anions or none in our tests, it missed measured formation enthalpies by 0.05 eV per atom and volumes by 1.5% on average. Its competing phases and elements may have used any of our builds. Put on one zero, their energies agreed within 0.13 meV per atom in nine of ten, but about one magnetic run in fifty ended in another state."}, "notes": ["A learned potential took the relaxation's first steps, and DFT finished it. No distortion of lower symmetry was looked for, except any that an order of spins or orbitals brings, so the crystal may be unstable against one.", "The hull is built from a list of measured and predicted phases of these elements, in the same method. Most of those were relaxed by a learned potential and then loosely by DFT, which in a few left the potential's cell as it was.", "In our tests the cohesive energies of 22 transition metals missed by 0.4 eV per atom on average, and a compound carries its elements' errors in proportion.", "The states at the Fermi level are averaged over about 0.1 eV.", "A label such as Nb1 counts that element's sites, in the structure's order.", "The formation energy is relative to bcc Nb and graphite."], "structure": {"cell": {"a": 5.491, "b": 9.49, "c": 5.48, "beta": 109.68}, "sites": [["Nb", "4i", 0.2356, 0, 0.7645], ["Nb", "8j", 0.2405, 0.1766, 0.2465], ["C", "2a", 0, 0, 0], ["C", "4g", 0, 0.3331, 0], ["C", "4h", 0, 0.1647, 0.5]], "relaxed_in": "r²SCAN", "before_relaxation": {"source": "a measured one from the Crystallography Open Database", "space_group": "C2/m", "cell": {"a": 5.447, "b": 9.435, "c": 5.447, "beta": 109.47}, "sites": [["Nb", "4i", 0.2446, 0, 0.7628], ["Nb", "8j", 0.2415, 0.1718, 0.2468], ["C", "2a", 0, 0, 0], ["C", "4g", 0, 0.3333, 0], ["C", "4h", 0, 0.1667, 0.5]]}}, "values": {"formation_energy_eV_per_atom": -0.7, "energy_above_hull_meV_per_atom": 0, "cohesive_energy_eV_per_atom": 7.67, "band_gap_eV": 0.0, "states_at_fermi_level_per_eV_per_atom": 0.36, "unenhanced_sommerfeld_coefficient_mJ_per_K2_per_mol_of_atoms": 0.85, "density_g_per_cm3": 7.63, "volume_Å3_per_atom": 12.22, "magnetic_order": "none", "dimensions_of_bonding": 3, "is_polar": false, "nearest_neighbours_Å": {"Nb–C": 2.11}, "neighbours": {"Nb1": "5 C (1 at 2.11, 2 at 2.23 and 2 at 2.24 Å) and 12 Nb at 3.07 to 3.35 Å", "Nb2": "5 C at 2.14 to 2.28 Å and 12 Nb at 3.07 to 3.35 Å", "C1": "6 Nb (2 at 2.11 and 4 at 2.28 Å)", "C2": "6 Nb (2 at 2.14, 2 at 2.24 and 2 at 2.27 Å)", "C3": "6 Nb (2 at 2.21, 2 at 2.22 and 2 at 2.23 Å)"}, "lowest_mixture_of_other_formulas": [{"formula": "NbC", "space_group": "Fm-3m", "share_of_atoms": 0.545, "formation_energy_eV_per_atom": -0.636, "structure_is_from": "the Materials Project"}, {"formula": "Nb3C2", "space_group": "Fddd", "share_of_atoms": 0.455, "formation_energy_eV_per_atom": -0.631, "structure_is_from": "Alexandria"}], "energy_above_that_mixture_meV_per_atom": -65}, "measured": ["Measured at an unlisted temperature: a = 5.447 Å, b = 9.435 Å, c = 5.447 Å and β = 109.47° (Kristallografiya 35, 1110, 1990; COD 1536531). The relaxed volume is 1.9% larger. In the measured cell, the relaxed fractional coordinates put every atom within 0.06 Å of its measured place.", "Measured on Nb6C5 (phase not stated): band gap 0 eV (a metal, no gap).", "Measured: volume 12.00 Å³/atom (diffraction)."], "notes_on_the_results": {"notes": ["Through its 5 C, each Nb shares edges with 8 Nb, and corners with 9 Nb (Nb–C–Nb 94 to 180°).", "Another structure of this formula, one built by analogy with a form of V₆C₅, in space group P3_112, lies 3 meV per atom below the crystal, which counts as a tie, and has nearly the same volume.", "The relaxed crystal is itself among the listed phases, one from the Materials Project, and the Materials Project or the COD lists a sample in its space group.", "No lower state came from starting with parallel spins."]}, "run_times": {"relaxation_and_ground_state": ["r²SCAN single point, 2 runs (11 atoms): 8 s (80 k-points, spin-polarised) and 18 s (294 k-points, light settings) on 4 vCPUs.", "r²SCAN single point, 3 runs (11 atoms): from 5 s to 8 s (both of those: 294 k-points, spin-polarised, light settings) on 16 vCPUs (AMD EPYC), summing to 19 s.", "r²SCAN relaxation, 2 runs (11 atoms): 6 s (288 k-points, 5 steps) and 45 s (9×9×9 k-mesh, 3 steps) on 16 vCPUs.", "r²SCAN single point with band energies (11 atoms, 7×7×7 k-mesh, bands at 476 k-points): 9 s on 16 vCPUs (AMD EPYC).", "Together these used 23 vCPU-minutes."]}}